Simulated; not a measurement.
{"formula": "PbFe2(SeO3)4", "space_group": "P1", "property": "effective masses", "method": {"name": "r²SCAN+U without spin–orbit coupling or phonons, as the bare bands' conductivity masses, averaged over each edge's carriers at 300 K", "program": "The DFT code and BoltzTraP2 26.3.1"}, "notes": ["A carrier's mass is the harmonic mean over directions.", "The distance to the next band is the least at one k-point, among the states within 0.1 eV of the edge.", "Spin–orbit coupling on its heavy atoms can change the masses markedly.", "The moments are held in their order, which a real crystal may have lost at 300 K. Another order, even of nearly the same energy, can halve or double a heavy mass.", "Values are capped at 50 mₑ. A heavier mass is only rough, and the interpolation's noise can make it far too light.", "These masses can depend strongly on the U, and with the same U two codes differed by a quarter in one of our tests. Real carriers in such a crystal may hop as small polarons, which are left out.", "The remaining notes are on the crystal's structure and ground state.", "In our tests on oxides, the gap in r²SCAN with a U missed measured ones by 0.5 eV on average, and was about as often too wide as too narrow.", "r²SCAN+U can choose the wrong magnetic order, or give one to a crystal that really has none."], "caution": "Some of these results are doubtful; see the notes after them.", "structure": {"cell": {"a": 5.252, "b": 6.793, "c": 7.711, "alpha": 94.08, "beta": 91.42, "gamma": 95.36}, "sites": [["Pb", "1a", -0.0318, 0.0023, 0.0056], ["Fe", "1a", 0.053, 0.9929, 0.4888], ["Fe", "1a", 0.5475, 0.4928, 0.9842], ["Se", "1a", 0.0377, 0.4423, 0.7304], ["Se", "1a", 0.0651, 0.5437, 0.2424], ["Se", "1a", 0.5349, 0.7897, 0.6592], ["Se", "1a", 0.5612, 0.1928, 0.3129], ["O", "1a", 0.0399, 0.7037, 0.417], ["O", "1a", 0.0621, 0.2828, 0.5543], ["O", "1a", 0.2061, 0.3423, 0.8929], ["O", "1a", 0.2655, 0.0672, 0.2793], ["O", "1a", 0.3579, 0.9826, 0.6422], ["O", "1a", 0.3768, 0.5958, 0.1938], ["O", "1a", 0.4909, 0.7483, 0.874], ["O", "1a", 0.6255, 0.2419, 0.1013], ["O", "1a", 0.7291, 0.3814, 0.7827], ["O", "1a", 0.7506, 0.0033, 0.3208], ["O", "1a", 0.834, 0.9153, 0.6874], ["O", "1a", 0.8966, 0.6455, 0.0795]], "relaxed_in": "r²SCAN+U (U = 2.5 eV on Fe)", "starting_structure": "a calculated one from the Materials Project"}, "values": {"electron_mass_mₑ": 31, "electron_masses_by_direction_mₑ": {"at 13° from [110]": 14, "at 8° from c": 42, "at 15° from [1−10]": "over 50"}, "electron_density_of_states_mass_mₑ": 16, "effective_density_of_conduction_states_at_300_K_per_cm3": 1.6e+21, "distance_to_the_next_conduction_band_of_its_spin_eV": 0.03, "hole_mass_mₑ": 3.0, "hole_masses_by_direction_mₑ": {"at 20° from the normal to the ab plane": 1.7, "at 23° from [1−10]": 3.5, "at 6° from [110]": 8.3}, "hole_density_of_states_mass_mₑ": 3.1, "effective_density_of_valence_states_at_300_K_per_cm3": 1.3e+20, "distance_to_the_next_valence_band_of_its_spin_eV": 0.26}, "ground_state": {"method": "r²SCAN+U", "program": "dft", "energy_above_hull_meV_per_atom": 0, "magnetic_order": "antiferromagnetic"}, "notes_on_the_results": {"notes": ["Electrons: 14.5 mₑ at 13° from [110], 41.7 at 8° from c and 390 at 15° from [1−10], with a harmonic mean of 31.4. Their density-of-states mass, with all bands and valleys, is 16.1 mₑ. At the edge's own wavevector, the next band of its spin lies 0.06 eV higher. Among the states within 0.1 eV of the edge, that vertical distance falls to about 0.03 eV.", "The magnetic cell is twice as large as the crystal's primitive cell. That folds the bands, so the next band can be the same one, brought from another wavevector."], "on_the_method": {"known_error": "We have no test on magnets or on bands as narrow as its electrons' and holes', whose masses depend strongly on the functional and the U, and whose real carriers often hop as small polarons."}}, "run_times": {"this_property": ["r²SCAN+U single point with band energies, 5 runs (38 atoms, 80 k-points, spin-polarised): from 2.0 min (bands at 50 k-points) to 15 min (bands at 291 k-points) on 16 vCPUs, summing to 41 min.", "BoltzTraP2, band interpolation and Boltzmann transport (38 atoms, 20 bands, 384 irreducible k-points): 12 s on 4 vCPUs (Intel Xeon).", "Together these used 11 vCPU-hours."]}}